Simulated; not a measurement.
{"formula": "CrO2", "space_group": "P4_2/mnm", "property": "sound speeds, the Debye temperature, and rough estimates of the thermal conductivity", "method": {"name": "Christoffel's equation for sound, starting from the crystal as relaxed in revTPSS", "program": "VASP 6.6.1", "run_in": "revTPSS", "by_quantity": ["Debye temperature, longitudinal speed of sound, transverse speed of sound: revTPSS, from the elastic constants"], "in_general": "The elastic constants, from strained cells in the ground state's own method, give the speeds and the Debye temperature. Cahill's model gives the conductivity of a glass, and Slack's formula a rough one for the crystal, with no scattering calculated and the anharmonicity guessed from Poisson's ratio. In our test on 51 measured crystals, with r²SCAN's elastic constants, Slack's was typically off by a factor of 2.6, either way. The ground state's own program gives the stresses. Our own scripts fit the elastic constants to them, and apply the published formulas.", "caveats": ["The ground state's runs didn't search the filling of the open d or f shell, so a state of lower energy, perhaps with a gap, may have been missed."]}, "values": {"longitudinal_sound_speed_of_a_polycrystal_in_km/s": 9.07, "shear_sound_speed_of_a_polycrystal_in_km/s": 4.86, "Debye_mean_of_the_sound_speeds_in_km/s": 5.32, "highest_sound_speed_in_any_direction_in_km/s": 10.14, "lowest_sound_speed_in_any_direction_in_km/s": 2.82, "acoustic_impedance_of_a_polycrystal_in_MRayl": 44.5, "Debye_temperature_from_the_elastic_constants_in_K": 748, "least_lattice_thermal_conductivity_at_300_K_by_Cahill's_model_in_W/(m_K)": 1.59, "lattice_thermal_conductivity_at_300_K_by_Slack's_formula_in_W/(m_K)": null}, "structure": {"cell": {"a": 4.415, "c": 2.92}, "sites": [["Cr", "2a", 0, 0, 0], ["O", "4f", 0.3029, 0.3029, 0]], "relaxed_in": "revTPSS", "starting_structure": "a measured one from the Crystallography Open Database"}, "notes_on_the_results": {"notes": ["Sound, from the elastic constants by VASP's revTPSS: in a polycrystal 9.07 km/s lengthwise and 4.86 in shear, from a bulk modulus of 249 GPa, a shear modulus of 116 GPa and a density of 4.90 g/cm³. Its acoustic impedance is 44.5 MRayl.", "The three waves' speeds in km/s are 7.91, 6.94 and 5.27 along a; 9.92, 5.27 and 5.27 along c. Over all directions they range from 2.82 to 10.14.", "Debye temperature: 748 K, from a mean speed of 5.32 km/s, which is over the single crystal's directions and weights the slowest waves most.", "Cahill's model gives 1.59 W/(m K) at 300 K for the conductivity that its lattice would have as a glass, which is roughly the least that it could have.", "In revTPSS it is a metal, whose electrons carry and scatter heat, so Slack's estimate is left out."]}, "run_times": {"this_calculation": ["The learned potential PET-OMat, finite-difference Hessian to precondition DFT's relaxation, 5 runs (6 atoms): 10 s each on 4 vCPUs (AMD EPYC), summing to 50 s.", "VASP, revTPSS relaxation in a fixed cell for the elastic constants, 4 runs (6 atoms, 5,175 k-points, spin-polarised): from 20 min (3 steps) to 43 min (5 steps) on 32 vCPUs (AMD EPYC), summing to 2.0 h.", "VASP, revTPSS relaxation in a fixed cell for the elastic constants (6 atoms, 5,175 k-points, spin-polarised, 2 steps): 7.5 min on 16 vCPUs (Intel Xeon).", "Together these used 67 vCPU-hours."]}}